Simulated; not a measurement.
{"reaction": "GeCl2(NH2Me) → GeCl2 + MeNH2", "what": "Loss of NH2Me from dichloro(methylamine)germanium as a neutral molecule, in the gas", "ligands": {"NH2Me": "methylamine"}, "about": "Each species is calculated as one uncharged molecule in vacuum, in its lowest form found, whatever its form in a real solid, liquid or vapour. Molecules are chosen to fill series, and some have never been made.", "series": ["Loss of NH2Me from MCl2(NH2Me) as a neutral molecule, in the gas", "Loss of L from GeCl2L as a neutral molecule, in the gas"], "method": {"program": "Our DFT code, in Gaussian basis sets, with all electrons and scalar relativity (X2C).", "structures": "Shapes, conformers and spins were searched with the learned potential OrbMol-v2. The lowest few of each spin were then relaxed in PBE0-D3(BJ), which also gave the harmonic vibrations. That used x2c-TZVPPall on C and H, and the energies' basis on other atoms.", "energies": "Single points on those structures, each with a search for lower electronic states, in x2c-TZVPPall (quadruple zeta from K on) with added diffuse functions, and with no counterpoise correction. Open shells are unrestricted, and so is a singlet where that lowers it. Each species has the spin that is lowest in ωB97M-V, which is the main method. ωB97M(2) is a double hybrid.", "CCSD(T)": "On restricted Hartree–Fock orbitals, in x2c-TZVPPall, plus MP2's change on going to x2c-QZVPPall with added diffuse functions. Hf to Hg instead have cc-pwCVTZ-PP and cc-pwCVQZ-PP, with core potentials. The valence is correlated, with any shells just under it, and the rest is frozen. It isn't extrapolated to a complete basis.", "ωB97M-V in PySCF": "A repeat in a second code, PySCF, on the same structures, in def2-TZVPPD, which has core potentials beyond Kr and otherwise no relativity.", "thermal_terms": "An ideal gas at 1 bar, of rigid rotors with PBE0-D3(BJ)'s unscaled harmonic vibrations. The entropy of modes under about 100 cm⁻¹ is damped by Grimme's formula. Only one conformer counts, so entropies and free energies of floppy molecules are rough. All the methods share these terms, and the spin–orbit shift.", "charges_and_bond_orders": "Intrinsic charges and spin populations come from our DFT code's own form of intrinsic atomic orbitals, and bond orders are Wiberg–Mayer indices in similar orbitals.", "spin_orbit_coupling": "Only degenerate radicals' first-order lowering is counted, from their PBE0 orbitals, or for a free atom from our DFT code's built-in PBE atom."}, "check_against_measurements": "This reaction counts as unchecked, as the check had too few cases like it. On 25 measured binding enthalpies of neutral ligands (mostly CO on transition metals, and amines and ethers on group 13), ωB97M-V is off by a mean of 13 kJ/mol (12%), and misses the marks that were set beforehand.", "check_of_the_search": "Of 139 random reactions that were searched again, with 2.5 times the effort and other random starts, 0 of 263 species and 2 of 32 saddles came out over 4 kJ/mol lower. The largest fall in a barrier was 41 kJ/mol (13%). The reaction enthalpies moved by a mean of 0.1 kJ/mol (0.04%). That leaves out 1 whose repeat hadn't ended.", "products_less_reactants": {"enthalpy_at_298_K_kJ_per_mol": {"ωB97M-V": 102.4, "PBE0-D3(BJ)": 106.2, "r²SCAN-D4": 107.7, "ωB97M(2)": 104.3, "CCSD(T)": 102.0, "ωB97M-V in PySCF": 105.2}, "agreement": "The 6 values agree on its sign. They span 6 kJ/mol, or 6% of ωB97M-V's.", "its_parts_kJ_per_mol": {"ωB97M-V electronic energy": 111.4, "spin–orbit shift": 0.0, "PBE0-D3(BJ) zero-point energy": -9.9, "heating to 298 K": 1.0}, "PBE0-D3(BJ)_entropy_at_298_K_J_per_mol_K": 152, "ωB97M-V_Gibbs_energy_at_1_bar_kJ_per_mol": {"298 K": 57, "500 K": 25, "700 K": -6}, "D3(BJ)_dispersion's_part_of_PBE0's_value_kJ_per_mol": 11.5}, "the_broken_bond_in_PBE0-D3(BJ)": {"ligand": "NH2Me", "distances_Å": {"Ge–N": 2.154}, "bond_order": 0.51, "relaxed_force_constant_N_per_m": 90, "ligand's_intrinsic_charge_e": 0.29, "ligand's_Bader_charge_e": 0.15, "electronic_energy_to_part_the_unrelaxed_fragments_kJ_per_mol": 123, "their_relaxation_afterwards_kJ_per_mol": {"the rest": -6, "the ligand": -2}}, "ceilings_on_the_rate": {"method": "A rough ceiling, as no path was searched: the equilibrium constant, times the rate at which the two products would rejoin if every collision of hard spheres 5 Å across did so, and at most kT/h. A barrier to rejoining, a change of spin or the need to line up makes the real rate lower, perhaps by powers of ten. It's the forward rate alone, in the high-pressure limit, so a small molecule at a reactor's pressure can be far slower, and a surface far faster. The rates aren't checked against measurements, and an error of 10 kJ/mol changes one 8-fold at 300 °C. The methods share their entropies, whose error can be tenfold too, and isn't in the spread.", "200 °C": {"log10_of_the_rate_per_s": {"ωB97M-V": 6.6, "PBE0-D3(BJ)": 6.2, "r²SCAN-D4": 6.0, "ωB97M(2)": 6.4, "CCSD(T)": 6.7}, "spread_across_methods_in_powers_of_ten": 0.6, "in_ωB97M-V": {"set_by": "the products' parting", "ΔH_kJ_per_mol": 101, "log10_of_the_prefactor_of_exp(−ΔH/RT)_per_s": 17.7}}, "300 °C": {"log10_of_the_rate_per_s": {"ωB97M-V": 8.6, "PBE0-D3(BJ)": 8.2, "r²SCAN-D4": 8.1, "ωB97M(2)": 8.4, "CCSD(T)": 8.6}, "spread_across_methods_in_powers_of_ten": 0.5, "in_ωB97M-V": {"set_by": "the products' parting", "ΔH_kJ_per_mol": 99, "log10_of_the_prefactor_of_exp(−ΔH/RT)_per_s": 17.6}}, "400 °C": {"log10_of_the_rate_per_s": {"ωB97M-V": 9.9, "PBE0-D3(BJ)": 9.6, "r²SCAN-D4": 9.5, "ωB97M(2)": 9.8, "CCSD(T)": 10.0}, "spread_across_methods_in_powers_of_ten": 0.4, "in_ωB97M-V": {"set_by": "the products' parting", "ΔH_kJ_per_mol": 98, "log10_of_the_prefactor_of_exp(−ΔH/RT)_per_s": 17.5}}}, "species": [{"species": "GeCl2(NH2Me)", "name": "dichloro(methylamine)germanium", "formula": "CH5Cl2GeN", "spin": "singlet", "starts_relaxed": {"by the learned potential": 40, "by DFT, until clearly higher": 2}, "in_PBE0-D3(BJ)": {"bonds_to_the_centre": [{"ligand": "Cl", "count": 2, "distances_Å": {"Ge–Cl": 2.25}, "bond_order": 0.85, "relaxed_force_constant_N_per_m": 159, "ligand's_intrinsic_charge_e": -0.41}, {"ligand": "NH2Me", "count": 1, "distances_Å": {"Ge–N": 2.154}, "bond_order": 0.51, "relaxed_force_constant_N_per_m": 90, "ligand's_intrinsic_charge_e": 0.29}], "angles_degrees": {"Cl–Ge–Cl": [100], "Cl–Ge–N": [86, 87]}, "centre's_charge_e": {"intrinsic": 0.53, "Bader": 1.12}, "dipole_moment_D": 5.84, "highest_filled_level_eV": -7.09, "orbital_gap_eV": 6.15, "zero_point_energy_kJ_per_mol": 184.1, "entropy_at_298_K_J_per_mol_K": 384, "strongest_harmonic_infrared_bands_[cm⁻¹,km/mol]": [[335, 145], [390, 30], [1034, 72], [1065, 42], [3585, 33]], "atoms_Å": "Ge 0.000 0.000 0.000; Cl -0.982 0.044 -2.024; Cl 1.112 1.956 -0.081; C 2.866 -1.125 -0.146; N 1.697 -0.880 -0.993; H 3.160 -0.184 0.315; H 3.706 -1.525 -0.715; H 2.599 -1.831 0.640; H 1.382 -1.721 -1.466; H 1.896 -0.191 -1.712"}}, {"species": "GeCl2", "name": "germanium dichloride", "formula": "Cl2Ge", "spin": "singlet", "spins_tried": ["singlet", "triplet"], "starts_relaxed": {"by the learned potential": 14, "by DFT, until clearly higher": 7}, "in_PBE0-D3(BJ)": {"bonds_to_the_centre": [{"ligand": "Cl", "count": 2, "distances_Å": {"Ge–Cl": 2.182}, "bond_order": 1.04, "relaxed_force_constant_N_per_m": 213, "ligand's_intrinsic_charge_e": -0.31}], "angles_degrees": {"Cl–Ge–Cl": [100]}, "centre's_charge_e": {"intrinsic": 0.61, "Bader": 1.14}, "dipole_moment_D": 2.1, "highest_filled_level_eV": -8.22, "orbital_gap_eV": 5.13, "zero_point_energy_kJ_per_mol": 5.6, "entropy_at_298_K_J_per_mol_K": 296, "strongest_harmonic_infrared_bands_[cm⁻¹,km/mol]": [[155, 2], [380, 124], [403, 49]], "atoms_Å": "Ge 0.000 0.000 0.000; Cl 1.237 0.302 -1.771; Cl 1.312 -1.291 1.171"}}, {"species": "MeNH2", "name": "methylamine", "formula": "CH5N", "smiles": "CN", "spin": "singlet"}], "run_times": ["search over shapes, conformers and spins, with the learned potential OrbMol-v2, 3 runs (3 to 10 atoms): 12 to 34 s each on 4 vCPUs (AMD EPYC, Intel Xeon).", "PBE0-D3(BJ) relaxations and vibrations, in our DFT code, 3 runs (3 to 10 atoms): 18 to 165 s each on 4 vCPUs (AMD EPYC).", "single points in four functionals, with PBE0's charges and bond orders, in our DFT code, 3 runs (3 to 10 atoms): 11 to 69 s each on 4 vCPUs (AMD EPYC).", "CCSD(T) in a triple-zeta basis, and MP2 in a quadruple-zeta one, in our DFT code (10 atoms): 29 s on 16 vCPUs (AMD EPYC).", "CCSD(T) in a triple-zeta basis, and MP2 in a quadruple-zeta one, in our DFT code, 2 runs (3 to 7 atoms): 5 to 6 s each on 4 vCPUs (AMD EPYC).", "PBE0-D3(BJ) single points of the two unrelaxed fragments, in our DFT code (3 atoms): 7 s on 4 vCPUs (AMD EPYC)."]}